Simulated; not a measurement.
{"formula": "RuSbAs", "space_group": "Pmn2_1", "property": "elastic stiffness", "method": {"name": "r²SCAN, from the stresses under strains of about 1% with the atoms relaxed, at 0 K", "program": "dft", "known_error": "In our tests of r²SCAN on semiconductors and insulators without moments, the bulk modulus was typically 6% from the measured one (167 crystals), and the shear modulus 4%, mostly too high (57). The strained cells have tetrahedra with Blöchl's correction."}, "notes": ["The constants are the independent ones, in Voigt's notation, with x along a and y in the plane of a and b.", "The first three moduli are a polycrystal's, as Hill's means of Reuss's and Voigt's bounds, and they give the sound speeds and the Debye temperature. The hydrostatic bulk modulus is a single crystal's, in the limit of zero pressure. The minimum conductivity is Cahill's estimate of what vibrations alone would carry in the same solid fully disordered, at high temperature, and isn't the crystal's.", "An elastically stable crystal can still have unstable vibrations.", "The values leave out spin–orbit coupling."], "caution": "The crystal's structure or ground state is in some doubt; see the notes after the results.", "values": {"bulk_modulus_GPa": 142, "shear_modulus_GPa": 99.9, "young_modulus_GPa": 243, "poisson_ratio": 0.21, "elastically_stable": true, "elastic_constants_GPa": {"C11": 233, "C12": 92.8, "C13": 37.6, "C22": 278, "C23": 93.5, "C33": 335, "C44": 133, "C55": 64.3, "C66": 118}, "density_g_per_cm3": 8.61, "hydrostatic_bulk_modulus_GPa": 140, "bulk_modulus_bounds_GPa": [140, 144], "shear_modulus_bounds_GPa": [95.5, 104], "universal_anisotropy_index": 0.49, "bulk_over_shear_modulus": 1.42, "young_moduli_along_x_y_z_GPa": [202, 222, 303], "linear_compressibilities_along_x_y_z_per_TPa": [3.23, 1.81, 2.12], "longitudinal_sound_speed_km_per_s": 5.65, "transverse_sound_speed_km_per_s": 3.41, "mean_sound_speed_km_per_s": 3.77, "debye_temperature_K": 419, "minimum_lattice_thermal_conductivity_W_per_m_K": 0.97}, "measured": ["Measured on RuAsSb (loellingite, Pnnm): density 8.45 g/cm³ (298 K)."], "structure": {"cell": {"a": 3.117, "b": 5.703, "c": 6.463}, "sites": [["Ru", "2a", 0, 0.2298, 0], ["Sb", "2a", 0, 0.4205, 0.369], ["As", "2a", 0, 0.066, 0.6432]], "relaxed_in": "r²SCAN", "starting_structure": "a calculated one from the Open Quantum Materials Database"}, "ground_state": {"method": "r²SCAN", "program": "dft", "energy_above_hull_meV_per_atom": 23, "magnetic_order": "none"}, "notes_on_the_results": {"notes": ["The remaining notes are on the crystal's structure and ground state.", "In r²SCAN, a gap as narrow as this crystal's is often half the real one, or less."]}, "run_times": {"this_property": ["r²SCAN relaxation in a fixed cell for the elastic constants, 6 runs (6 atoms, 2,904 k-points): from 47 s (5 steps) to 58 s (6 steps) on 16 vCPUs (AMD EPYC), summing to 5.1 min."]}}